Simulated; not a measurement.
{"formula": "C21H24O8S2", "space_group": "P1", "property": "spin–orbit splittings at the band edges", "method": {"name": "r²SCAN with spin–orbit coupling", "program": "dft", "known_error": "In our tests on 11 semiconductors with no atom heavier than tellurium, r²SCAN's split-off energies were typically 5% under the measured ones (in Carrier and Wei, arXiv:cond-mat/0403409), while its gaps are usually too narrow, and its spin splittings have had only one test against measurement (Sakano et al., arXiv:1205.3005)."}, "notes": ["The bands, and so the gap, were made self-consistent with spin–orbit coupling, with no atom moved.", "Coordinates of k are in the reciprocal axes of the conventional cell.", "The remaining notes are on the crystal's structure and ground state.", "In a crystal of molecules, the gap in r²SCAN+rVV10 was typically 35 to 45% narrower than by G₀W₀ in our tests."], "values": {"r²SCAN_gap_without_the_coupling_eV": 4.01, "r²SCAN_gap_with_the_coupling_eV": 4.01, "valence_top_at": "zone-boundary point k = (0.5, 0, −0.5)", "conduction_bottom_at": "zone-boundary point k = (0.5, −0.5, 0)", "valence_spin_splitting_meV": 0, "valence_spin_splitting_coefficient_α_eV_Å": "under 0.05", "conduction_spin_splitting_meV": 0, "conduction_spin_splitting_coefficient_α_eV_Å": "under 0.05"}, "structure": {"cell": {"a": 5.251, "b": 8.024, "c": 13.266, "alpha": 94.18, "beta": 98.13, "gamma": 107.5}, "sites": [["C", "1a", 0, 0, 0], ["C", "1a", -0.0202, 0.1678, 0.3019], ["C", "1a", 0.0129, 0.0446, 0.2221], ["C", "1a", 0.0606, 0.6185, 0.2273], ["C", "1a", 0.0775, 0.187, 0.7977], ["C", "1a", 0.1656, 0.3571, 0.849], ["C", "1a", 0.1355, 0.5169, 0.5068], ["C", "1a", 0.1975, 0.6972, 0.5326], ["C", "1a", 0.2975, 0.4568, 0.448], ["C", "1a", 0.4164, 0.8136, 0.4998], ["C", "1a", 0.5156, 0.572, 0.4142], ["C", "1a", 0.5753, 0.7516, 0.4408], ["C", "1a", 0.6157, 0.4683, 0.1093], ["C", "1a", 0.6538, 0.5484, 0.7115], ["C", "1a", 0.7199, 0.2511, 0.6916], ["C", "1a", 0.7678, 0.9148, 0.1548], ["C", "1a", 0.803, 0.4227, 0.7423], ["C", "1a", 0.8196, 0.8575, 0.049], ["C", "1a", 0.8339, 0.6405, 0.1517], ["C", "1a", 0.8548, 0.1326, 0.7186], ["C", "1a", 1.0276, 0.474, 0.8212], ["H", "1a", -0.0309, 0.4235, 0.533], ["H", "1a", 0.0939, 0.6068, 0.8607], ["H", "1a", 0.0796, 0.7483, 0.5799], ["H", "1a", 0.163, 0.5384, 0.1901], ["H", "1a", 0.1942, 0.0049, 0.2345], ["H", "1a", 0.2019, 0.0546, 0.0465], ["H", "1a", 0.2091, 0.7454, 0.2581], ["H", "1a", 0.343, 0.3964, 0.9085], ["H", "1a", 0.4623, 0.9539, 0.5197], ["H", "1a", 0.449, 0.4936, 0.0607], ["H", "1a", 0.4371, 0.4803, 0.6894], ["H", "1a", 0.5344, 0.4007, 0.1719], ["H", "1a", 0.6366, 0.5208, 0.3685], ["H", "1a", 0.6861, 0.6542, 0.7729], ["H", "1a", 0.5425, 0.2093, 0.6315], ["H", "1a", 0.5941, 0.9643, 0.1496], ["H", "1a", 0.746, 0.843, 0.416], ["H", "1a", 0.6244, 0.7974, -0.0027], ["H", "1a", 0.6983, 0.3835, 0.0649], ["H", "1a", 0.723, 0.6097, 0.645], ["H", "1a", 0.787, -0.0008, 0.6801], ["H", "1a", 0.7821, 0.1719, 0.3154], ["H", "1a", 0.9085, 0.1038, 0.9868], ["H", "1a", 0.9805, 0.5536, 0.2906], ["O", "1a", 0.0228, 0.917, 0.9026], ["O", "1a", 0.0669, 0.2282, 0.2109], ["O", "1a", 0.0988, 0.1361, 0.4938], ["O", "1a", 0.2299, 0.9106, 0.7547], ["O", "1a", 0.4807, 0.1228, 0.9092], ["O", "1a", 0.4741, 0.2017, 0.391], ["O", "1a", 0.7059, 0.7552, 0.1991], ["O", "1a", 0.9504, 0.7303, 0.0718], ["S", "1a", 0.2335, 0.0336, 0.839], ["S", "1a", 0.2296, 0.2295, 0.4166]], "relaxed_in": "r²SCAN+rVV10", "starting_structure": "a measured one from the Crystallography Open Database"}, "ground_state": {"method": "r²SCAN+rVV10", "program": "dft", "energy_above_hull_meV_per_atom": 245, "magnetic_order": "none"}, "notes_on_the_results": {"notes": ["Without the coupling, neither edge is a threefold level that lies clear of the other bands, so no split-off energy is given.", "Spins at the valence edge: the band's two branches lie within 1 meV of each other. Near the zone-boundary point k = (0.5, 0, −0.5) they have no splitting that is linear in k, or one with a coefficient under 0.05 eV Å.", "Spins at the conduction edge: the band's two branches lie within 1 meV of each other. Near the zone-boundary point k = (0.5, −0.5, 0) they have no splitting that is linear in k, or one with a coefficient under 0.05 eV Å.", "The remaining notes are on the crystal's structure and ground state.", "Its volume ends 8% smaller than in the measured structure from which it began. The calculation leaves out thermal and zero-point expansion."]}, "run_times": {"this_property": ["r²SCAN single point, 2 runs (55 atoms): 20 s (24 k-points) and 26 s (84 k-points) on 16 vCPUs.", "r²SCAN single point with band energies, 2 runs (55 atoms, 24 k-points): 23 s (bands at 82 k-points) and 31 s (bands at 60 k-points) on 16 vCPUs (AMD EPYC).", "r²SCAN+SOC single point with band energies (55 atoms, 24 k-points, with a search for the band edges over many further k-points): 81 s on 16 vCPUs (AMD EPYC).", "Together these used 48 vCPU-minutes."]}}